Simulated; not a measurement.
{"property": "binding energies and charge levels of a defect pair", "host": "In₀.₅Ga₀.₅As, with In and Ga in alternate (001) planes (the real alloy is mostly random)", "formula": "InGaAs2", "space_group": "P-4m2", "defect": "Zn on a site of Ga next to an interstitial H", "symbol": "Zn_Ga–H_i", "method": "The defects' values and the gaps are calculated by DFT, and not measured. The main ones are the hybrid HSE06's, with r²SCAN's beside them where those were obtained. The program is the DFT code (and for some runs version 0.2.0), a plane-wave PAW code, at 420 eV, with one mean-value k-point in each supercell. In every functional the cell is held at r²SCAN's lattice, and the host's sites and the distances between them are r²SCAN's. At each charge r²SCAN relaxed many starts in the small cell (sites, bonds made or broken, spins and random moves), and the best of those in the main cell. HSE06 then relaxed the best few at the charges that might be stable, with further starts where a carrier might settle on one atom. In the main cell the lowest states' energies add r²SCAN's change from that k-point to a 2×2×2 mesh. Charged cells have Kumagai and Oba's correction (Phys. Rev. B 89, 195205), by our own code, with the static permittivity. Band edges are the perfect crystal's in the same functional, a hybrid's from a coarse mesh plus r²SCAN's change to a fine one, and they aren't shifted to the measured gap. As a check of the size, r²SCAN's lowest structures were relaxed again in the large cell. There is no spin–orbit coupling, dispersion term or vibrational energy. Each run's spin is collinear and fixed. Open shells with no net spin were tried only on dangling bonds in a covalent crystal, or where some moments had turned over by themselves. Holes on separate anions were mostly tried only with parallel spins, so their net spin is undecided.", "known_error": "Against 60 measured levels of pairs, most of them in Si and none a deep one in an oxide, this method's HSE06 missed by 0.09 eV on average and by at most 0.42, so close levels or spins may be in the wrong order, and 14 of the 60 came out metastable or at or beyond a band's edge. Against 18 measured binding energies HSE06 missed by 0.21 eV on average and by at most 0.74, nearly always binding too strongly. Other functionals' values weren't checked against measurements. Levels in wide-gap oxides and nitrides are probably less sure, since they move with the share of exact exchange. The large cell moved about 95% of r²SCAN's levels and bindings by 0.09 eV or less, though it tends to move a layered host's further. Searching 61 defects again, with three times the random moves, found a lower state in HSE06 for 5 of them, by 0.2 to 0.5 eV, and at 7 of 183 stable charges.", "definitions": "The two parts are nearest neighbours of their kinds of site, and an interstitial lies beside its partner or on an atom beside it. A binding energy is the separate parts' energy less the pair's, so it's positive where they attract. At a fixed charge the parts share it in the cheapest way that their counted states allow, which may leave a hole (h⁺) or an electron (e⁻) to the crystal. At a given Fermi level each has its own stable charge, and electrons come and go at that level. A neutral defect is the lowest of its neutral state and its charged ones with their carriers given to the crystal, at the band's edge or self-trapped. Each charge has the lowest sites, shape and spin that were found for it, so a level may join states on unlike sites. Levels are thermodynamic. Stable charges, structures and unlabelled values are HSE06's. A level at or just beyond an edge is of a localised state, and may lie inside the real gap, above all where HSE06's is too narrow. Another functional's values are for the same charges, from its own valence band, and may lie outside its own gap. They're left out where no such state was obtained in it, or its lowest isn't counted. A state isn't counted if a carrier has over 30% of its weight spread on the far half of the atoms, so shallow, hydrogen-like levels are missing, and such a donor or acceptor shows as charged across the gap. Nor is one in which the host breaks down at an extreme charge, by joining its anions with more holes than the parts bring or by further atoms leaving their sites, though most that have a milder charge's shape do count, as do most pairs with v_O at +2. Such states weren't searched in full. A state's energy is its cell's less the perfect cell's, with its electrons exchanged at the valence band's top and no reservoir for its atoms. Its nearest atoms are in Å from its middle. An atom's moment is the spin in its share of the cell, which can be a neighbour's dangling bond's. A small v is a vacancy.", "notes_with_values_in_HSE06_unless_they_name_another_method": [], "band_gap_eV": {"HSE06": 0.63, "r2SCAN": 0.29}, "binding_energies": {"at_fixed_charge": [{"reaction": "Zn_Ga(-1) + H_i(+1) → Zn_Ga–H_i(0)", "binding_eV": {"HSE06": 0.68, "r2SCAN": 0.66, "r2SCAN_in_the_large_cell": 0.66}}], "by_fermi_level_in_HSE06": [{"fermi_level": "the valence band's top", "reaction": "Zn_Ga(-1) + H_i(+1) → Zn_Ga–H_i(0)", "binding_eV": {"HSE06": 0.68}}, {"fermi_level": "mid-gap", "reaction": "Zn_Ga(-1) + H_i(+1) → Zn_Ga–H_i(0)", "binding_eV": {"HSE06": 0.68}}, {"fermi_level": "the conduction band's bottom", "reaction": "Zn_Ga(-1) + H_i(+1) → Zn_Ga–H_i(0)", "binding_eV": {"HSE06": 0.68}}], "between_neutral_defects_in_HSE06": {"binding_eV": {"HSE06": 1.31}, "with_their_carriers_in_the_crystal": ["Zn_Ga(-1)", "H_i(+1)"]}}, "stable_charges_in_HSE06": [0], "charge_transition_levels": [], "parts_alone": {"Zn_Ga": {"stable_charges_in_HSE06": [-1], "charge_transition_levels": []}, "H_i": {"stable_charges_in_HSE06": [1], "charge_transition_levels": []}}, "states": [{"method": "HSE06, with r²SCAN's change to the finer mesh in its energy", "charge": 0, "stable_for_fermi_levels_eV": [0.0, 0.63], "net_spin_μB": 0, "structure": "One Zn lies 0.58 Å from a 4-fold site of Ga, with 1 H at 2.03 Å and 3 As at 2.41 to 2.43 Å. One H lies between the sites, with 1 As at 1.52 Å. Those two atoms are 2.03 Å apart.", "energy_eV": {"HSE06": 449.399}, "of_which_Kumagai_Oba_correction_eV": 0, "nearest_atoms": ["Zn 0.90 0.00 0.46", "H -0.90 0.00 -0.46", "As -2.07 0.00 -1.44", "As 2.60 0.00 -1.25", "As 0.41 -2.12 1.55", "As 0.41 2.11 1.55", "Ga -3.93 0.00 0.19", "In -1.69 2.17 -2.86", "In -1.69 -2.17 -2.86"], "next_state_found": {"method": "HSE06", "higher_by_eV": {"HSE06": 0.42}, "net_spin_μB": 0, "structure": "One H lies between the sites, with 1 As at 1.54 Å. One Zn lies on a 4-fold site of Ga, with 4 As at 2.46 to 2.49 Å. Those two atoms are 3.35 Å apart. Of the host's other atoms, these have drawn apart: Ga–As from 2.48 to 3.45 Å."}}], "search": {"charges_tried": [-2, -1, 0, 1, 2], "r2SCAN_relaxations_in_the_small_cell": 292, "r2SCAN_relaxations_in_the_main_cell": 20, "HSE06_relaxations": 3}, "host_crystal": {"lattice": "relaxed in r²SCAN", "primitive_cell_Å": ["4.1527 0.0000 0.0000", "0.0000 4.1527 0.0000", "0.0000 0.0000 5.9236"], "atoms_Å": ["In 0.0000 0.0000 0.0000", "Ga 2.0764 2.0764 2.9618", "As 0.0000 2.0764 1.5987", "As 2.0764 0.0000 4.3249"], "static_permittivity_in_r2SCAN_xx_yy_zz": [13.7, 13.7, 13.3], "supercells": {"small": {"atoms": 64, "nearest_image_Å": 11.7}, "main": {"atoms": 216, "nearest_image_Å": 17.6, "matrix": [[3, -3, 0], [3, 3, 0], [0, 0, 3]], "k_point": [0.23, -0.23, -0.25]}, "large": {"atoms": 408, "nearest_image_Å": 24.2}}}, "run_times": ["search of many r²SCAN relaxations, four at a time, in the small cell, 9 runs (64 to 65 atoms): 1,524 to 2,722 s each on 16 vCPUs (AMD EPYC).", "r²SCAN relaxation, in the main cell, 21 runs: 7 to 16 s each on one H100.", "HSE06 band edges, in the primitive cell (4 atoms): 13 s on 32 vCPUs (AMD EPYC).", "r²SCAN band edges, in the primitive cell, 2 runs (4 atoms): 5 to 14 s each on 32 vCPUs (AMD EPYC).", "HSE06 relaxation, in the main cell, 4 runs: 20 to 22 s each on one H100.", "r²SCAN single point, in the main cell on 2×2×2 k-points, 8 runs: 12 to 24 s each on one H100.", "r²SCAN single point, in the main cell: 6 s on one H100.", "r²SCAN relaxation, in the large cell, 2 runs: 15 to 18 s each on one H100."]}